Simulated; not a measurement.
{"formula": "BaAg6F12", "space_group": "R-3m", "property": "surface energy and band edges", "of": {"face": "(1 0 -1 1)", "termination": "Ag (out of AgF2), with 2 F (out of AgF2) at 1.13 Å and 2 F at 2.09 Å beneath it as cut"}, "method": {"name": "r²SCAN on a slab, with HSE06 for the band edges that are marked so", "program": "dft", "known_error": "Magnets with a gap are untested, and on ten faces of other crystals ionisation energies were on average 0.8 eV too low in r²SCAN and 0.4 eV off in HSE06, and up to 1.7 and 1.1 too low."}, "notes": ["The slab was started in the crystal's magnetic order, and no other was tried at the face.", "The band edges given are the crystal's own.", "The surface stress is rough: in our test on one face of a metal, it went from 0.8 to 1.9 N/m with the mesh and the thickness.", "The cut isn't flat, but goes round some atoms.", "The cut breaks 8.7 Ag–F (2.15 Å) bonds per nm², besides 13.0 Ag–F (2.67 Å) contacts, for the two new faces together.", "The slab's atoms weren't shaken in DFT, so any distortion that orders the orbitals at the face may have been missed. In our tests with a U on six faces whose ions have a choice of orbitals, shaking lowered two surface energies, by 12 and 23%.", "The slab is bare and stoichiometric. A learned potential (PET-OMat) chose its cut and starting positions, from which r²SCAN relaxed it, with its middle held. A reconstruction may have been missed.", "The remaining notes are on the crystal's structure and ground state.", "r²SCAN can choose the wrong magnetic order, or give one to a crystal that really has none."], "caution": "Some of these results are doubtful; see the notes after them.", "structure": {"cell": {"a": 11.187, "c": 7.666}, "sites": [["Ag", "18h", 0.1249, 0.8751, 0.6556], ["Ba", "3a", 0, 0, 0], ["F", "18f", 0.2468, 0, 0], ["F", "18h", 0.0824, 0.9176, 0.3244]], "relaxed_in": "r²SCAN", "starting_structure": "a calculated one from the Alexandria database", "slab": {"atoms": 57, "thickness_A": 18.0, "surface_cell": {"a": 6.95, "b": 6.95, "gamma": 107.3}}}, "values": {"surface_energy_J_per_m2": 0.5, "ionisation_energy_eV": 7.05, "electron_affinity_eV": 6.92, "ionisation_energy_hse06_eV": 7.49, "electron_affinity_hse06_eV": 6.97, "work_function_eV": 6.94, "gap_at_face_eV": 0.0, "tensile_surface_stress_averaged_over_directions_N_per_m": 1.0, "outer_atoms_move_out_from_slab_middle_A": {"Ag": -0.42}}, "ground_state": {"method": "r²SCAN", "program": "dft", "energy_above_hull_meV_per_atom": 16, "magnetic_order": "antiferromagnetic"}, "notes_on_the_results": {"notes": ["Relaxing forms new Ag–F bonds of 2.08 Å in place of severed ones.", "It moves F atoms by up to 1.5 Å, so the values are of a face that has rearranged, and may no longer end as it was cut.", "The slab has no gap. That may be because its faces have states of their own, but also because its d or f electrons have filled other orbitals than in the crystal, so all its values are doubtful.", "HSE06 was run on a mesh that is coarse for a slab with no gap, so its band edges are less sure.", "The surface stress isn't converged with thickness: a thinner slab gives 0.7 N/m.", "Another cut of this face gives 0.46 J/m².", "The remaining notes are on the crystal's structure and ground state.", "In r²SCAN, a gap as narrow as this crystal's is often half the real one, or less."]}, "run_times": {"this_property": ["The learned potential PET-OMat, first guess at the structure, which DFT may not use (19 atoms): 13 s on 4 vCPUs (AMD EPYC).", "The learned potential PET-OMat, screening and relaxations of candidate slabs, 4 runs: from 78 s (at most 96 atoms, 1 face) to 7.7 min (at most 96 atoms, 12 faces) on 16 vCPUs, summing to 17 min.", "r²SCAN relaxation in a fixed cell, 13 runs (spin-polarised, cell with vacuum): from 95 s (76 atoms, 4 k-points, 5 steps) to 40 min (95 atoms, 24 k-points, 11 steps) on 16 vCPUs (AMD EPYC), summing to 2.1 h.", "r²SCAN relaxation in a fixed cell (114 atoms, 20 k-points, spin-polarised, cell with vacuum, 5 steps): 12 min on 32 vCPUs (AMD EPYC).", "r²SCAN single point, 19 runs (spin-polarised): from 35 s (38 atoms, 9 k-points, cell with vacuum) to 17 min (95 atoms, 40 k-points, cell with vacuum) on 16 vCPUs, summing to 1.8 h.", "r²SCAN single point with band energies, 3 runs (spin-polarised): from 17 s (19 atoms, 80 k-points, bands at 1 k-point) to 15 min (95 atoms, 40 k-points, bands at 17 k-points, cell with vacuum) on 16 vCPUs (AMD EPYC), summing to 21 min.", "r²SCAN single point with band energies (19 atoms, 3×3×3 k-mesh, bands at 1 k-point, spin-polarised): 21 s on 4 vCPUs (AMD EPYC).", "HSE06 single point with band energies, 2 runs (19 atoms, 3×3×3 k-mesh, bands at 7 k-points, spin-polarised): 77 to 86 s each on 16 vCPUs (AMD EPYC).", "PBEsol+U single point, 2 runs (19 atoms, 3×3×3 k-mesh, spin-polarised): 22 to 24 s each on 4 vCPUs (AMD EPYC).", "PBEsol+U search for the lowest filling of the orbitals (19 atoms, 3×3×3 k-mesh, spin-polarised, light settings): 40 s on 4 vCPUs (AMD EPYC).", "HSE06 single point with band energies (19 atoms, 3×3×3 k-mesh, bands at 6 k-points, spin-polarised): 1.7 min on 16 vCPUs (AMD EPYC).", "HSE06 single point, 4 runs (spin-polarised, cell with vacuum): from 3.2 min (38 atoms, 9 k-points) to 11 min (57 atoms, 6 k-points) on 16 vCPUs (AMD EPYC), summing to 30 min.", "HSE06 single point (76 atoms, 6 k-points, spin-polarised, cell with vacuum): 6.6 min on 32 vCPUs (AMD EPYC).", "Together these used 92 vCPU-hours.", "These runs were for 5 cuts of its faces together."]}}